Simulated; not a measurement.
{"formula": "MgIn2S4", "space_group": "R-3m", "property": "Bader charges", "method": {"name": "r²SCAN+rVV10, with Bader's analysis of the density", "program": "our DFT code", "known_error": "In our tests on over 100 crystals, our DFT code's and VASP's mean charges of an element differed by 0.01 e in the median, and by about 0.3 e at most, in perchlorates, where our DFT code's match a calculation with all the electrons."}, "notes": ["Sites are numbered by element in the order of the structure's list, and are given only where an element's atoms differ by 0.05 e or more.", "A Bader charge is not an oxidation state: in a salt it's usually smaller, and in an alloy it also counts how the atoms share the space.", "Our own script averages the atoms' charges, and gives any maximum of the density on a bond between two like atoms of a non-metal or metalloid to those atoms.", "The remaining notes are on the crystal's structure and ground state.", "The gap in r²SCAN+rVV10 is typically 20 to 30% too narrow, by our tests."], "structure": {"cell": {"a": 3.895, "c": 37.838}, "sites": [["Mg", "3a", 0, 0, 0], ["In", "6c", 0, 0, 0.2363], ["S", "6c", 0, 0, 0.1266], ["S", "6c", 0, 0, 0.2992]], "relaxed_in": "r²SCAN+rVV10", "starting_structure": "a calculated one from the Alexandria database"}, "values": {"mean_charges_e": {"Mg": 1.7, "In": 1.32, "S": -1.08}, "charges_of_unlike_sites_e": {"S1": -0.9, "S2": -1.27}, "mean_basin_volumes_Å3": {"Mg": 5.8, "In": 18.7, "S": 30.6}}, "ground_state": {"method": "r²SCAN+rVV10", "program": "our DFT code", "energy_above_hull_meV_per_atom": 38, "magnetic_order": "none"}, "notes_on_the_results": {"notes": ["The remaining notes are on the crystal's structure and ground state.", "The crystal lies 38 meV per atom above another structure of this formula, one from the Materials Project in space group Fd-3m."]}, "run_times": {"this_property": ["Our DFT code, r²SCAN+rVV10 single point with Bader charges (7 atoms, 256 k-points): 20 s on 4 vCPUs (Intel Xeon)."]}}